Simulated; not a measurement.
{"formula": "PuAm2O6", "space_group": "P-3m1", "property": "Bader charges", "method": {"name": "r²SCAN+U (U = 1 eV on Pu), with Bader's analysis of the density", "program": "our DFT code", "known_error": "In our tests on over 100 crystals, our DFT code's and VASP's mean charges of an element differed by 0.01 e in the median, and by about 0.3 e at most, in perchlorates, where our DFT code's match a calculation with all the electrons."}, "notes": ["Sites are numbered by element in the order of the structure's list, and are given only where an element's atoms differ by 0.05 e or more.", "A Bader charge is not an oxidation state: in a salt it's usually smaller, and in an alloy it also counts how the atoms share the space.", "Our own script averages the atoms' charges, and gives any maximum of the density on a bond between two like atoms of a non-metal or metalloid to those atoms.", "Electrons between the atoms, as in an electride, count as an atom's unless the density has a maximum there.", "The values leave out spin–orbit coupling.", "The remaining notes are on the crystal's structure and ground state.", "Nearly all the compounds of Am from which the hull is built are copies of like elements' compounds, so a missing competing phase is likelier than usual.", "A partly filled 5f shell has several states in r²SCAN, and a calculation can end in one that is up to 0.1 eV per atom above the lowest, with another gap and another ranking of the magnetic orders. In our tests against measurement, r²SCAN bound trivalent americium too weakly, by about 0.8 eV for each Am atom, and tetravalent by 0.4. So it can make americium divalent where it really isn't.", "The ground state's moments on plutonium and americium are the spins alone, without the orbital moments that spin–orbit coupling brings. The real moments on plutonium and americium, and their order, may be quite different, or they may vanish.", "r²SCAN+U can choose the wrong magnetic order, or give one to a crystal that really has none."], "caution": "The crystal's structure or ground state is in some doubt; see the notes after the results.", "structure": {"cell": {"a": 3.804, "c": 9.378}, "sites": [["Pu", "1a", 0, 0, 0], ["Am", "2d", "1/3", "2/3", 0.334], ["O", "2c", 0, 0, 0.2507], ["O", "2d", "1/3", "2/3", 0.0804], ["O", "2d", "1/3", "2/3", 0.5826]], "relaxed_in": "r²SCAN+U (U = 1 eV on Pu)", "starting_structure": "a guess, made by putting other elements into another crystal's structure, with its cell estimated from like compounds, by learned potentials and a fit to DFT's volumes"}, "values": {"mean_charges_e": {"Pu": 2.52, "Am": 2.35, "O": -1.2}, "charges_of_unlike_sites_e": {"O1": -1.2, "O2": -1.23, "O3": -1.17}, "mean_basin_volumes_Å3": {"Pu": 15.1, "Am": 15.2, "O": 12.0}}, "ground_state": {"method": "r²SCAN+U", "program": "our DFT code", "energy_above_hull_meV_per_atom": 7, "magnetic_order": "ferromagnetic"}, "notes_on_the_results": {"notes": ["The remaining notes are on the crystal's structure and ground state.", "r²SCAN puts the filled 5f levels of americium too high and the empty ones too low, which can close a gap, and then makes its magnetic order unreliable. Such salts are usually insulators, so the real crystal may well have a gap."]}, "run_times": {"this_property": ["Our DFT code, r²SCAN+U single point with Bader charges (9 atoms, 882 k-points, spin-polarised): 42 s on 16 vCPUs (Intel Xeon)."]}}